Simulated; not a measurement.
{"formula": "BaCuO2", "space_group": "P4/mmm", "property": "effective masses", "method": {"name": "HSE06 without spin–orbit coupling or phonons, as the bare bands' conductivity masses, averaged over each edge's carriers at 300 K", "program": "dft", "known_error": "We have no test on magnets, and in our tests on 15 crystals without moments and with gaps over 1 eV, HSE06's electron masses were typically 10% from the measured ones, while holes' are less sure."}, "notes": ["The remaining notes are on the crystal's structure and ground state.", "Without a U, r²SCAN can turn an insulating oxide or halide with moments into a metal.", "r²SCAN can give a metal moments that are too large, or that the real one lacks, and can choose the wrong order."], "caution": "Some of these results are doubtful; see the notes after them.", "values": {"electron_mass_mₑ": 0.39, "electron_mass_in_the_lightest_direction_mₑ": 0.34, "electron_mass_in_the_heaviest_direction_mₑ": 0.41, "electron_density_of_states_mass_mₑ": 0.39, "effective_density_of_conduction_states_at_300_K_per_cm3": 6e+18, "hole_mass_mₑ": 0.69, "hole_mass_in_the_lightest_direction_mₑ": 0.46, "hole_mass_in_the_heaviest_direction_mₑ": "over 50", "hole_density_of_states_mass_mₑ": 4.2, "effective_density_of_valence_states_at_300_K_per_cm3": 2.2e+20}, "structure": {"cell": {"a": 3.97, "c": 3.826}, "sites": [["Ba", "1a", 0, 0, 0], ["Cu", "1d", 0.5, 0.5, 0.5], ["O", "2e", 0, 0.5, 0.5]], "relaxed_in": "r²SCAN", "starting_structure": "a calculated one from the Alexandria database"}, "ground_state": {"method": "r²SCAN", "program": "dft", "energy_above_hull_meV_per_atom": 66, "magnetic_order": "antiferromagnetic"}, "notes_on_the_results": {"notes": ["Electrons at 300 K, from the DFT code's levels in HSE06, without spin–orbit coupling, which isn't set up here for magnets. The sums are on a k-mesh of 23,040 points, calculated only where there are carriers. HSE06's levels were found at 86 distinct points, and give a gap of 1.71 eV.", "Over all their valleys, the conductivity mass is 0.41 mₑ in the ab plane and 0.34 along c, with a harmonic mean of 0.39. The density-of-states mass is 0.39 mₑ, and so the complexity factor is 1.0, which is that mass over the conductivity mass's harmonic mean in all three directions, both unrounded, to the power 3/2. Among the calculated states within 0.1 eV of the edge, the next band of its spin lies at least 0.62 eV higher at the same wavevector.", "The magnetic cell is twice as large as the crystal's primitive cell. That folds the bands, so the next band can be the same one, brought from another wavevector.", "In these bands the largest site moment is 0.63 μB, against r²SCAN's 0.44 μB. The masses are averaged over any magnetic domains, with the moments held in their order, which a real crystal may have lost at 300 K.", "Holes at 300 K, from the DFT code's levels in HSE06, without spin–orbit coupling, which isn't set up here for magnets. The sums are on a k-mesh of 5,808 points, calculated only where there are carriers. HSE06's levels were found at 123 distinct points, and give a gap of 1.71 eV.", "Over all their valleys, the conductivity mass is 0.46 mₑ in the ab plane and 430 along c, with a harmonic mean of 0.69. The density-of-states mass is 4.22 mₑ, and so the complexity factor is 15.2, which is that mass over the conductivity mass's harmonic mean in all three directions, both unrounded, to the power 3/2. Among the calculated states within 0.1 eV of the edge, the next band of its spin lies at least 0.65 eV lower at the same wavevector. At the centre of the edge's valley, the two are 0.87 eV apart.", "A mass over 50 mₑ is only rough.", "HSE06 can misplace one valley, or one part of a long or heavy one, against another by 0.1 eV. The assured values, the least that such an error leaves, are 3.54 mₑ for the density-of-states mass and 12.4 for the complexity factor, with no valley beyond 0.2 eV moved towards the edge. They also allow for a tilt of the band by up to 0.1 eV between the edge and states far from it. Within such an error, in any valley, the conductivity mass is about 0.66 to 0.69 mₑ as the harmonic mean, 0.45 to 0.46 in the lightest direction and 15.9 to 430 in the heaviest.", "In these bands the largest site moment is 0.63 μB, against r²SCAN's 0.44 μB. The masses are averaged over any magnetic domains, with the moments held in their order, which a real crystal may have lost at 300 K. Among opposed moments, carriers in the magnetic shell's own bands disturb the spins as they move, which these bands leave out. That can make them several times heavier, above all with spin ½.", "The remaining notes are on the crystal's structure and ground state.", "The crystal lies 66 meV per atom above another structure of this formula, one from the Materials Project in space group Cmcm."]}, "run_times": {"this_property": ["HSE06 single point with band energies, 23 runs (8 atoms, 5×5×5 k-mesh, spin-polarised): from 29 s (bands at 14 k-points) to 57 s (bands at 6 k-points) on 16 vCPUs (AMD EPYC), summing to 15 min."]}}